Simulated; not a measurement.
{"formula": "CdSnAsP", "space_group": "Cc", "property": "relaxed structure and formation energy", "method": {"name": "r²SCAN+rVV10", "program": "dft", "known_error": "On compounds with a large volume per atom in our tests, it missed measured formation enthalpies by 0.06 eV per atom and volumes by 1.7% on average. Its competing phases and elements may have used any of our builds. Put on one zero, their energies agreed within 0.13 meV per atom in nine of ten, but about one magnetic run in fifty ended in another state."}, "notes": ["A learned potential took the relaxation's first steps, and DFT finished it. No distortion of lower symmetry was looked for, except any that an order of spins or orbitals brings, so the crystal may be unstable against one.", "The values with spin–orbit coupling rest on a further run, with no atom moved. All the others leave it out.", "The hull is built from a list of measured and predicted phases of these elements, in the same method. Most of those were relaxed by a learned potential and then loosely by DFT, which in a few left the potential's cell as it was.", "Our list of phases has no other structure of this formula, so none was compared."], "caution": "Some of these results are doubtful; see the notes after them.", "structure": {"cell": {"a": 8.501, "b": 8.502, "c": 7.228, "beta": 125.65}, "sites": [["Cd", "4a", 0, 0.1354, 0], ["Sn", "4a", 0.0113, 0.3777, 0.5008], ["As", "4a", 0.1341, 0.1243, 0.7497], ["P", "4a", 0.1296, 0.3808, 0.2514]], "relaxed_in": "r²SCAN+rVV10", "before_relaxation": {"source": "a calculated one from the Open Quantum Materials Database", "space_group": "Cc", "cell": {"a": 8.608, "b": 8.608, "c": 7.327, "beta": 125.72}, "sites": [["Cd", "4a", 0, 0.1318, 0], ["Sn", "4a", 0.0125, 0.3807, 0.5], ["As", "4a", 0.1341, 0.127, 0.7499], ["P", "4a", 0.1294, 0.378, 0.2501]]}}, "values": {"formation_energy_eV_per_atom": -0.17, "energy_above_hull_meV_per_atom": 2, "cohesive_energy_eV_per_atom": 3.02, "band_gap_eV": 0.38, "gap_is_direct": true, "least_direct_gap_eV": 0.38, "density_g_per_cm3": 5.27, "volume_Å3_per_atom": 26.53, "magnetic_order": "none", "formation_energy_with_spin_orbit_eV_per_atom": -0.169, "band_gap_with_spin_orbit_eV": 0.35, "least_direct_gap_with_spin_orbit_eV": 0.35, "dimensions_of_bonding": 3, "is_polar": true, "nearest_neighbours_Å": {"Sn–P": 2.52, "Cd–P": 2.56, "Sn–As": 2.6}, "neighbours": {"Cd": "2 P at 2.56 Å and 2 As at 2.64 and 2.65 Å [CdP₂As₂ tetrahedron, angles 104 to 113°]", "Sn": "2 P at 2.52 and 2.53 Å and 2 As at 2.60 and 2.61 Å [SnP₂As₂ tetrahedron]", "As": "2 Sn at 2.60 and 2.61 Å and 2 Cd at 2.64 and 2.65 Å", "P": "2 Sn at 2.52 and 2.53 Å and 2 Cd at 2.56 Å"}, "lowest_mixture_of_other_formulas": [{"formula": "CdSnAs2", "space_group": "I-42d", "share_of_atoms": 0.5, "formation_energy_eV_per_atom": -0.181, "structure_is_from": "the Materials Project"}, {"formula": "CdSnP2", "space_group": "I-42d", "share_of_atoms": 0.5, "formation_energy_eV_per_atom": -0.164, "structure_is_from": "the Materials Project"}], "energy_above_that_mixture_meV_per_atom": 2}, "notes_on_the_results": {"notes": ["With a gap as narrow as this crystal's, r²SCAN+rVV10 can put the wrong valley lowest, as it does in Ge.", "Through its 2 As and 2 P, Cd shares corners with 4 Cd (Cd–P/As–Cd 107 to 108°) and 8 Sn. Through its 2 As and 2 P, Sn shares corners with 8 Cd and 4 Sn (Sn–P/As–Sn 109 to 111°).", "The formation energy is relative to hcp Cd, grey Sn, grey As and black P (measured enthalpies usually start from red P or else from white P, which lies higher).", "The relaxed crystal is itself among the listed phases, one from OQMD.", "No moments survive from a start with parallel spins.", "The band gap is direct, at Γ.", "In r²SCAN+rVV10, a gap as narrow as this crystal's is often half the real one, or less."]}, "run_times": {"relaxation_and_ground_state": ["The learned potential PET-MAD, first guess at the structure, which DFT may not use (8 atoms): 13 s on 4 vCPUs (AMD EPYC).", "r²SCAN+rVV10 single point, 6 runs (8 atoms): from 6 s (60 k-points, light settings) to 34 s (6×6×6 k-mesh) on 4 vCPUs (AMD EPYC), summing to 85 s.", "r²SCAN+rVV10 relaxation (8 atoms, 100 k-points, 5 steps): 14 s on 16 vCPUs (Intel Xeon).", "r²SCAN+rVV10 single point with band energies (8 atoms, 5×5×5 k-mesh, bands at 172 k-points): 18 s on 16 vCPUs (AMD EPYC).", "r²SCAN+rVV10 single point with band energies, 2 runs (8 atoms, 5×5×5 k-mesh, bands at 5 k-points): 12 to 13 s each on 4 vCPUs (AMD EPYC).", "r²SCAN+rVV10+SOC single point with band energies (8 atoms, 60 k-points, bands at 10 k-points): 13 s on 16 vCPUs (AMD EPYC).", "Together these used 20 vCPU-minutes."]}}